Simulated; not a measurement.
{"formula": "Rb2GeB4O9", "space_group": "P2_1", "property": "surface energy and band edges", "of": {"face": "(1 0 0)", "termination": "O (out of BO), with B at 0.93 Å, O at 1.05 Å, O at 1.18 Å, BO at 1.68 Å, O at 1.78 Å, 2 O at 1.90 Å, BO at 2.14 Å, B (out of BO) at 2.50 Å and Rb3Ge2O2 at 2.83 Å beneath it as cut"}, "method": {"name": "r²SCAN on a slab, with HSE06 for the band edges that are marked so", "program": "dft", "known_error": "In our tests on ten faces, ionisation energies were on average 0.4 eV off in HSE06 and 0.8 in r²SCAN, and up to 1.1 and 1.7 too low (MgO), and seven faces' affinities 0.3 and 0.4 eV off on average, and up to 0.9 and 1.2; the surface energy is untested."}, "notes": ["The cut parts groups that share a corner in the crystal, and leaves the bridging O on only one of them. Such a face may bond again in a way that wasn't found, and lie much lower.", "The band edges are the crystal's own, and leave out the face's states in the gap.", "The cut isn't flat, but goes round some atoms.", "The cut breaks 16.7 Rb–O (2.82 to 3.53 Å) and 4.6 B–O (1.45 to 1.51 Å) bonds per nm², for the two new faces together.", "The slab is bare and stoichiometric. A learned potential (PET-OMat) chose its cut and starting positions, from which r²SCAN relaxed it, with its middle held. A reconstruction may have been missed.", "The remaining notes are on the crystal's structure and ground state.", "The gap in r²SCAN is typically 20 to 30% too narrow, by our tests."], "caution": "Some of these results are doubtful; see the notes after them.", "structure": {"cell": {"a": 6.623, "b": 9.941, "c": 13.247, "beta": 90.39}, "sites": [["Rb", "2a", 0.2069, 0, 0.1266], ["Rb", "2a", 0.2456, 0.7248, 0.3843], ["Rb", "2a", 0.2719, 0.7218, 0.8643], ["Rb", "2a", 0.2787, 0.9426, 0.6182], ["Ge", "2a", 0.2424, 0.2161, 0.3699], ["Ge", "2a", 0.2553, 0.2257, 0.8837], ["B", "2a", 0.0062, 0.5281, 0.1754], ["B", "2a", 0.0985, 0.5527, 0.6613], ["B", "2a", 0.1578, 0.39, 0.0442], ["B", "2a", 0.1634, 0.4115, 0.5157], ["B", "2a", 0.3063, 0.3907, 0.2074], ["B", "2a", 0.3637, 0.4173, 0.7447], ["B", "2a", 0.4303, 0.5495, 0.5934], ["B", "2a", 0.4559, 0.5297, 0.0754], ["O", "2a", 0.0155, 0.9754, 0.9195], ["O", "2a", 0.0224, 0.4637, 0.5792], ["O", "2a", 0.0643, 0.1314, 0.2967], ["O", "2a", 0.0826, 0.3095, 0.9591], ["O", "2a", 0.0916, 0.3115, 0.4531], ["O", "2a", 0.1169, 0.1332, 0.7932], ["O", "2a", 0.1419, 0.4825, 0.2448], ["O", "2a", 0.1696, 0.4614, 0.7464], ["O", "2a", 0.2336, 0.3087, 0.1253], ["O", "2a", 0.2657, 0.6331, 0.6264], ["O", "2a", 0.3159, 0.4854, 0.0073], ["O", "2a", 0.3589, 0.4542, 0.5122], ["O", "2a", 0.3909, 0.3123, 0.2894], ["O", "2a", 0.4028, 0.1248, 0.4495], ["O", "2a", 0.4158, 0.1287, 0.9609], ["O", "2a", 0.4294, 0.3208, 0.8133], ["O", "2a", 0.4744, 0.4813, 0.1711], ["O", "2a", 0.494, 0.9637, 0.3203]], "relaxed_in": "r²SCAN", "starting_structure": "a measured one from the Crystallography Open Database", "slab": {"atoms": 192, "thickness_A": 19.9, "surface_cell": {"a": 9.94, "b": 13.25, "gamma": 90.0}}}, "values": {"surface_energy_J_per_m2": 0.71, "ionisation_energy_eV": 6.51, "electron_affinity_eV": 1.62, "ionisation_energy_hse06_eV": 7.37, "electron_affinity_hse06_eV": 1.35, "gap_at_face_eV": 3.31, "filled_surface_states_above_valence_top_eV": 1.58, "tensile_surface_stress_averaged_over_directions_N_per_m": -0.2, "outer_atoms_move_out_from_slab_middle_A": {"O": -1.19}}, "ground_state": {"method": "r²SCAN", "program": "dft", "energy_above_hull_meV_per_atom": 0, "magnetic_order": "none"}, "notes_on_the_results": {"notes": ["Relaxing moves Rb atoms by up to 2.9 Å, so the values are of a face that has rearranged, and may no longer end as it was cut.", "The face's states suggest that broken B–O bonds are left dangling, and a face that rebonds can have a far lower energy and other band edges.", "Another cut of this face gives 0.75 J/m²."]}, "run_times": {"this_property": ["The learned potential PET-OMat, first guess at the structure, which DFT may not use (64 atoms): 32 s on 4 vCPUs (Intel Xeon).", "The learned potential PET-OMat, screening and relaxations of candidate slabs, 4 runs: from 6.8 min (at most 128 atoms, 1 face) to 18 min (at most 200 atoms, 4 faces) on 16 vCPUs (AMD EPYC), summing to 50 min.", "r²SCAN relaxation in a fixed cell, 8 runs (cell with vacuum): from 42 s (64 atoms, 6 k-points, 10 steps) to 7.4 min (128 atoms, 4 k-points, 13 steps) on 16 vCPUs, summing to 23 min.", "r²SCAN single point, 13 runs: from 19 s (128 atoms, 2 k-points, cell with vacuum) to 3.9 min (192 atoms, 6 k-points, cell with vacuum) on 16 vCPUs, summing to 15 min.", "r²SCAN single point with band energies, 5 runs: from 18 s (64 atoms, 18 k-points, bands at 1 k-point) to 3.8 min (192 atoms, 6 k-points, bands at 12 k-points, cell with vacuum) on 16 vCPUs, summing to 10 min.", "HSE06 single point with band energies (64 atoms, 8 k-points, bands at 2 k-points): 46 s on 32 vCPUs (Intel Xeon).", "HSE06 single point, 2 runs (128 atoms, 2 k-points, cell with vacuum): 3.0 to 4.1 min each on 16 vCPUs (Intel Xeon).", "Together these used 28 vCPU-hours.", "These runs were for 5 cuts of its faces together."]}}